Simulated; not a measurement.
{"material": "Pnma SrRuO₃(010) on Pm-3m ZrIr₃(100)", "family": "joints between two conductors", "design": {"substrate": "ZrIr3", "film": "SrRuO3", "fit": 1}, "method": "One abrupt interface between two stoichiometric slabs in vacuum, at 0 K, with the film strained to the substrate. Indices are on the axes of each space group's standard setting. Each crystal was relaxed beforehand in r²SCAN+rVV10 in VASP. The learned potential PET-MAD ranked its faces and endings, and with D3 chose the arrangement, and but for magnetic metals and some other magnets set the film's thinning and inner displacements and each slab's far face, which DFT holds as they are. r²SCAN+rVV10 in our DFT code (PAW, 480 eV, dipole correction) relaxed up to 6 Å on each side of the interface, and the same atoms of each slab alone, for up to three pairs of endings. The values are those of the pair with the highest work of separation less the cost of its two cuts, which is the potential's less what the bare slabs gain in DFT.", "check_against_measurements": {"summary": "The works were compared with published values for 30 pairs. The 6 pairs of solid elements, whose values rest on estimated surface energies, were 0.27 J/m² off (root mean square), but the 24 of a metal on a carbide, nitride or boride, mostly measured as liquid drops and then raised by 28% (the median by which the solid metals' calculated surface energies exceed their liquids' measured surface tensions), were 1.3 J/m² too high on average, and their differences hardly beat predicting none (1.15 against 1.26 J/m²). The work functions of 41 faces, nearly all of elements, were 0.31 eV off, and 0.11 eV too low on average. Works between other compounds, and the distance, are unchecked. About a fifth of the library was added after this comparison: most of its magnets, ordered alloys and semimetals, every crystal of over 24 atoms, and those with Pr, Nd or a noble gas.", "properties": {"work of separation": {"bar": "missed, with an error in a change of 1.18 J/m², against a bar of 0.45 and 1.44 for predicting no change", "least_change_taken_as_resolved": "1.45 J/m²"}, "contact potential": {"bar": "missed, with an error in a change of 0.41 eV, against a bar of 0.30 and 0.82 for predicting no change", "least_change_taken_as_resolved": "0.45 eV"}}}, "warnings": ["Nothing tests how far the two crystals would react in time, or whether this interface could be grown. Other faces, endings or oxygen contents can give very different values."], "substrate": {"formula": "ZrIr3", "space_group": "Pm-3m", "lattice_lengths_A": [3.943, 3.943, 3.943], "face": "(100)", "cells_in_the_ending": 1, "outer_planes_before_relaxing": "ZrIr, Ir₂ at 2.0 Å", "on_the_relaxed_bare_face": "each element's outermost atom lies at a depth of 0.0 Å for Zr and 0.1 Å for Ir", "bare_work_function_eV": 4.75}, "film": {"formula": "SrRuO3", "space_group": "Pnma", "lattice_lengths_A": [5.531, 7.848, 5.568], "face": "(010)", "cells_in_the_ending": 1, "outer_planes_before_relaxing": "Ru₂O₂, O₂ at 0.5 Å, Sr₂O₂ at 2.2 Å", "on_the_relaxed_bare_face": "each element's outermost atom lies at a depth of 0.0 Å for O, 0.3 Å for Ru and 2.1 Å for Sr", "note": "The lattice lengths are the unstrained crystal's, and the bare levels the strained film's.", "bare_work_function_eV": 4.81}, "fit": "1 cell of SrRuO₃(010) on 2 of ZrIr₃(100), with [001] along [011], in 31.1 Å² and 54 atoms; the film is strained by +0.8% and +0.1% in the plane and −0.5% along its normal", "values": {"work_of_separation_J_per_m2": 4.43, "shortest_distance_across_A": 1.96, "contact_potential_eV": 0.07}, "standard_errors": {}, "definitions": {"work_of_separation_J_per_m2": "The energy to part the interface into two relaxed slabs, with the film still strained.", "shortest_distance_across_A": "The shortest distance between an atom of the substrate and one of the film.", "contact_potential_eV": "The film's work function less the substrate's, on the bare faces that join."}, "search": ["the learned potential PET-MAD, with D3's dispersion, relaxed 32 placings of 4 pairs of endings, and has a work of separation of 4.66 J/m² for this one", "ZrIr₃ ends, before relaxing and in one cell of its face, in ZrIr, Ir₂ at 2.0 Å", "SrRuO₃ ends, before relaxing and in one cell of its face, in Ru₂O₂, O₂ at 0.5 Å, Sr₂O₂ at 2.2 Å", "in the search, ferromagnetic SrRuO₃ kept its bulk's structure throughout"], "other_endings": ["in the same DFT with ZrIr₃ ending in Ir₂, ZrIr at 2.0 Å, which ranks 0.73 J/m² behind: contact potential −0.33 eV and work of separation 3.68 J/m², with a bare work function of 5.14 eV for ZrIr₃ and O–Ir nearest across (its joined cell's furthest atom, of O, moved 0.32 Å)"], "bonding": "shortest distance across 1.96 Å (O–Ir, the film's atom first); contacts within 1.17 times their covalent radii and 0.7 Å of both atoms' shortest: O–Ir 6.4 per nm² at 1.96–1.98 Å, O–Zr 6.4 per nm² at 2.04–2.08 Å, Ru–Zr 3.2 per nm² at 2.77 Å", "structure": {"cell_A": [[3.943, 3.943, 0.0], [-3.943, 3.943, 0.0], [0.0, 0.0, 35.84]], "symbols": "Ir Ir Zr Ir Ir Ir Zr Ir Ir Ir Zr Ir Ir Ir Zr Ir Ir Ir Zr Ir Ir Ir Zr Ir Sr Sr O O O O Ru Ru O O Sr Sr O O O O Ru Ru O O Sr Sr O O O O Ru Ru O O", "substrate_atoms": 24, "positions_from_the_learned_potential_A": [[0.0, 1.97, 7.14], [-1.97, 3.94, 7.14], [-3.94, 3.94, 9.02], [-1.97, 5.91, 8.98], [0.0, 1.97, 10.98], [-1.97, 3.94, 10.98], [0.0, 7.88, 12.91], [1.97, 1.97, 12.97], [-0.02, 1.93, 14.92], [-2.01, 3.93, 14.93], [-0.01, 0.1, 17.0], [-1.92, 5.91, 16.79], [0.0, 5.92, 7.14], [1.98, 3.94, 7.14], [0.0, 3.94, 9.02], [-1.97, 1.97, 8.98], [0.0, 5.91, 10.98], [1.97, 3.94, 10.98], [0.0, 3.96, 12.95], [-1.97, 1.97, 12.95], [0.03, 5.95, 14.93], [2.01, 3.95, 14.93], [-0.0, 3.89, 16.75], [1.89, 5.92, 17.02], [-0.08, 2.05, 28.7], [-0.06, 6.02, 28.7], [-1.72, 4.15, 28.7], [1.78, 3.72, 28.7], [1.76, 5.92, 26.98], [0.02, 0.24, 26.98], [1.99, 3.95, 26.75], [-1.95, 3.95, 26.75], [-1.72, 5.92, 26.53], [0.02, 3.72, 26.53], [0.12, 1.9, 24.8], [0.09, 5.82, 24.8], [-2.19, 3.75, 24.8], [2.19, 4.18, 24.8], [0.02, 3.72, 23.07], [-1.72, 5.92, 23.07], [-1.95, 3.95, 22.85], [1.99, 3.95, 22.85], [0.02, 0.24, 22.62], [1.76, 5.92, 22.62], [-0.08, 2.05, 20.9], [-0.06, 6.02, 20.9], [-1.72, 4.15, 20.9], [1.78, 3.72, 20.9], [1.76, 5.92, 19.17], [0.02, 0.24, 19.17], [1.99, 3.95, 18.95], [-1.95, 3.95, 18.95], [-1.72, 5.92, 18.72], [0.02, 3.72, 18.72]], "relaxed_positions_A": [[0.0, 1.97, 7.14], [-1.97, 3.94, 7.14], [-3.94, 3.94, 9.02], [-1.97, 5.91, 8.98], [0.0, 1.97, 10.98], [-1.97, 3.94, 10.98], [-0.0, 7.88, 12.93], [1.98, 1.97, 12.94], [-0.01, 1.96, 14.91], [-1.99, 3.94, 14.94], [-0.01, 0.14, 16.94], [-1.87, 5.92, 16.86], [0.0, 5.92, 7.14], [1.98, 3.94, 7.14], [0.0, 3.94, 9.02], [-1.97, 1.97, 8.98], [0.0, 5.91, 10.98], [1.97, 3.94, 10.98], [-0.0, 3.95, 12.95], [-1.98, 1.97, 12.94], [0.01, 5.92, 14.9], [1.98, 3.95, 14.94], [-0.01, 3.82, 16.85], [1.85, 5.92, 16.93], [-0.07, 2.05, 28.71], [-0.04, 6.02, 28.71], [-1.71, 4.15, 28.71], [1.8, 3.71, 28.71], [1.78, 5.92, 26.99], [0.03, 0.23, 26.99], [2.01, 3.94, 26.76], [-1.94, 3.94, 26.76], [-1.71, 5.91, 26.54], [0.03, 3.71, 26.54], [0.14, 1.9, 24.81], [0.11, 5.81, 24.81], [-2.17, 3.74, 24.81], [2.21, 4.18, 24.81], [0.03, 3.73, 23.09], [-1.72, 5.92, 23.08], [-1.95, 3.94, 22.87], [2.01, 3.95, 22.87], [0.03, 0.21, 22.65], [1.79, 5.92, 22.63], [-0.04, 2.05, 20.93], [-0.05, 6.0, 20.93], [-1.73, 4.11, 20.91], [1.84, 3.74, 20.91], [1.47, 5.93, 18.88], [0.01, 0.48, 19.0], [1.96, 3.95, 18.88], [-1.95, 3.97, 18.88], [-1.41, 5.93, 18.77], [0.01, 3.45, 18.85]], "largest_force_eV_per_A": 0.069}, "run_times": ["structure search with the learned potential PET-MAD and D3 (54 atoms): 118 s on 16 vCPUs (AMD EPYC).", "r²SCAN+rVV10 relaxation of a slab in our DFT code, 5 runs (24 to 54 atoms): 51 to 1,051 s each on 16 vCPUs (AMD EPYC).", "r²SCAN+rVV10 single point of a slab in our DFT code, 4 runs (24 to 54 atoms): 18 to 201 s each on 16 vCPUs (AMD EPYC).", "r²SCAN+rVV10 single point of a slab in our DFT code (54 atoms): 1,568 s on 16 vCPUs (AMD EPYC)."]}